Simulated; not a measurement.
{"formula": "Cs2TlIrCl6", "space_group": "Fm-3m", "property": "refractive index and optical absorption", "method": {"name": "r²SCAN+rVV10 by independent particles, moved to HSE06's gap, without excitons, local fields, phonons or spin–orbit coupling", "program": "dft", "known_error": "In our tests on 54 crystals with direct gaps over 1.2 eV, it missed the refractive index measured below the gap by 3% on average, while Abbe numbers were about a quarter too high, and absorption near the edge was often only half the measured."}, "notes": ["If p, d or f levels of Tl and Ir form a band edge, spin–orbit coupling mixes them, which can brighten a weak or forbidden transition, though not one that parity forbids.", "If this gap lies between the filled and the empty d levels of Ir, excitations within that shell can absorb light far below it.", "The onsets share the error of HSE06's gap. We have no test on such crystals, and in our tests on nine compounds of Pd, Pt or Ir without moments, none an oxide, fluoride or chloride, HSE06 missed the measured gap by 0.3 eV on average, either way.", "In our tests on five halides of Tl or Pb, HSE06's gap with the coupling was 0.4 to 1.0 eV narrower than the measured one.", "Coordinates of k are in the reciprocal axes of the conventional cell.", "The remaining notes are on the crystal's structure and ground state.", "In our tests on compounds of Rh, Ir, Pd, Pt or Au with oxygen or a halogen, the gap in r²SCAN+rVV10 was typically 30 to 50% narrower than HSE06's, which may itself be too wide.", "With spin–orbit coupling a gap in r²SCAN+rVV10 is usually too narrow, so it needn't be nearer the real one than the gap without."], "caution": "Some of these results are doubtful; see the notes after them.", "values": {"refractive_index_at_long_wavelengths": 1.98, "electronic_permittivity": 3.92, "refractive_index_at_589_nm": 2.06, "abbe_number": 16, "onset_of_direct_absorption_at_1_per_μm_eV": 3.3, "onset_above_band_gap_eV": 0.13, "onset_of_direct_absorption_at_10_per_μm_eV": 4.08, "direct_absorption_at_589_nm_per_μm": 0, "efficiency_of_an_ideal_solar_cell_0.5_μm_thick_by_direct_absorption_percent": 1.7}, "structure": {"cell": {"a": 10.602}, "sites": [["Cs", "8c", 0.25, 0.25, 0.25], ["Tl", "4a", 0, 0, 0], ["Ir", "4b", 0.5, 0.5, 0.5], ["Cl", "24e", 0.278, 0, 0]], "relaxed_in": "r²SCAN+rVV10", "starting_structure": "a calculated one from the Open Quantum Materials Database"}, "ground_state": {"method": "r²SCAN+rVV10", "program": "dft", "energy_above_hull_meV_per_atom": 0, "magnetic_order": "none"}, "notes_on_the_results": {"notes": ["Every transition is moved up by 1.11 eV, which makes the least direct gap 3.28 eV, as in HSE06. The band gap in HSE06 is 3.18 eV, and without phonons nothing is absorbed between the two.", "The transition across r²SCAN+rVV10's least direct gap, at a point near k = (0.52, 0.52, 0.05), is weak: its Kane energy 2|p|²/m is 0.05 eV, as a mean over polarisations. The first transition at that point whose mean Kane energy is 1 eV or more lies 1.08 eV higher.", "Up to 10 eV, the mean ε₂, smoothed by 0.1 eV, has peaks of 5.3 at 4.8 eV and 3.1 at 7.0 eV.", "Sunlight (AM1.5G) offers 1.1 mA/cm² above the band gap of 3.18 eV, of which a film 500 nm thick on a mirror, with no reflection at its front, absorbs 0.7 by direct transitions. With only the radiative loss of a perfect absorber with that gap, a film's efficiency would be 1.7%.", "Spin–orbit coupling, which is left out, narrows the least direct gap by 0.37 eV, and may move the onsets by as much. A solar cell's efficiency could be far from this one."]}, "run_times": {"this_property": ["HSE06 single point with band energies (10 atoms, 3×3×3 k-mesh, bands at 5 k-points): 9 s on 16 vCPUs (AMD EPYC).", "r²SCAN+rVV10 single point with independent-particle optics (10 atoms, 4×4×4 k-mesh, 103 bands, k·p interpolation between the k-points): 40 s on 4 vCPUs (Intel Xeon).", "r²SCAN+rVV10 single point with independent-particle optics (10 atoms, 4×4×4 k-mesh, 1 k-point for the optics, 25 empty bands): 24 s on 4 vCPUs (Intel Xeon).", "Together these used 6.7 vCPU-minutes."]}}